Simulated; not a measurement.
{"formula": "Rh7Al3", "space_group": "C2/m", "property": "optical response and colour of a metal", "method": {"name": "r²SCAN", "program": "dft", "known_error": "In our tests on 21 metals, its reflectance near 633 nm missed the measured one by 4 percentage points in the median, but by 19 to 28 in copper, TiN and AuAl₂, and in an earlier test by 38 in VN."}, "notes": ["The spectrum is that of independent particles, without local fields or spin–orbit coupling. The free electrons' damping isn't calculated, but taken as 0.1 eV. The transitions between bands are smeared by 0.1 eV, and their lifetimes, which would smooth peaks and dips, are left out.", "A reflectance is a flat surface's at normal incidence, and the colour is that of its mirror reflection in daylight. They and ε are means over polarisations. The film is free-standing and has that mean ε, and the sunlight is AM1.5G. The sphere is far smaller than the wavelength, and a value for a range is a mean over photon energy.", "The lowest plasmon is taken as the first energy at which ε₁ rises through zero with an ε₂ under 2, or under 5 if that zero is sharp. The strongest peak of energy loss can lie far higher. Over 8 eV ε₁ often grazes zero, so the plasmon can be many eV wide, and another zero could have counted. Its energy hasn't been tested against measurement."], "structure": {"cell": {"a": 13.262, "b": 4.08, "c": 5.204, "beta": 104.87}, "sites": [["Rh", "2a", 0, 0, 0], ["Rh", "4i", 0.2073, 0, 0.643], ["Rh", "4i", 0.3802, 0, 0.1173], ["Rh", "4i", 0.416, 0, 0.6403], ["Al", "2c", 0, 0, 0.5], ["Al", "4i", 0.1935, 0, 0.151]], "relaxed_in": "r²SCAN", "starting_structure": "a calculated one from the Open Quantum Materials Database"}, "values": {"unscreened_plasma_energy_of_free_electrons_eV": 3.54, "least_unscreened_plasma_energy_over_polarisations_eV": 2.43, "polarisation_of_plasmon_and_onset": "in the direction in which the crystal conducts best", "lowest_plasmon_eV": 19.94, "interband_onset_eV": null, "reflectance_percent": {"450 nm": 64, "550 nm": 64, "633 nm": 65, "650 nm": 65}, "permittivity_at_633_nm": {"ε1": -7.6, "ε2": 29}, "interband_ε2": {"0.5 eV": 110, "0.75 eV": 77, "1 eV": 62, "1.25 eV": 46, "1.5 eV": 39, "2 eV": 28, "3 eV": 14, "5 eV": 5.2}, "plasmonic_quality_−ε1/ε2_at_633_nm": 0.26, "colour_CIELAB": {"L*": 84, "a*": 0, "b*": 0, "C*": 0}, "sunlight_absorbed_by_an_opaque_piece_percent": 33, "daylight_through_a_10_nm_film_percent": 15, "width_of_hyperbolic_range_eV": 0.0, "absorption_of_a_small_sphere_in_water_um2_per_um3": {"400 to 700 nm": 12, "700 to 1350 nm": 3.3}, "mean_interband_ε2_from_800_to_2500_nm": 64}, "ground_state": {"method": "r²SCAN", "program": "dft", "energy_above_hull_meV_per_atom": 83, "magnetic_order": "none"}, "notes_on_the_results": {"notes": ["The free electrons' plasma energy is 3.54 eV (4.4 along b, 3.5 along c and 2.4 perpendicular to the bc plane). The plasmon is given for light polarised in the direction in which the crystal conducts best. That polarisation's ε₁ first rises through zero at 6.55 eV, but with an ε₂ of 4.3 that is too damped to count as a plasmon. With such a loss a zero counts only if its width is under a fifth of its energy, and this one's width is 6.55 eV. The lowest zero that is sharp, or has little loss, is the plasmon at 19.94 eV.", "For light polarised in the direction in which the crystal conducts best, the ε₂ of the transitions between bands is already over 1 at 0.3 eV, the lowest energy that is looked at, so no onset is given. A clear window, in which it stays under 1 just above the plasmon, is looked for only where the plasmon lies under 5 eV.", "At 633 nm, depending on the polarisation, the reflectance runs from 62 to 68%, a contrast of 6 points.", "The absorption of a small sphere of it in water has no strong, clear peak between 0.5 and 5 eV, but rises to 90 μm² per μm³ by 5 eV. The sphere's plasmon needs ε₁ near −3.5 and a small ε₂.", "From 0.3 eV, the lowest energy that is looked at, to 1.12 eV, ε₁ is negative for one polarisation and positive for another, and that is the widest of several such stretches. But to count as hyperbolic it has to be larger in size than ε₂ in both, and no such range is 0.05 eV wide. Within that stretch it comes nearest at 0.41 eV, where ε is −61 + 132i along b and 34 + 127i perpendicular to the bc plane."]}, "run_times": {"this_property": ["r²SCAN single point with independent-particle optics (10 atoms, 450 k-points, 144 bands, k·p interpolation between the k-points): 51 s on 16 vCPUs (AMD EPYC)."]}}